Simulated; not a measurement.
{"formula": "CuNiSnO4", "space_group": "Imma", "property": "effective masses", "method": {"name": "r²SCAN+U without spin–orbit coupling or phonons, as the bare bands' conductivity masses, averaged over each edge's carriers at 300 K", "program": "The DFT code and BoltzTraP2 26.3.1", "known_error": "Our tests don't cover masses that fail their checks, or that are from a gap under 0.1 eV."}, "notes": ["Carrier masses, by BoltzTraP2 on the DFT code's bands in r²SCAN+U without spin–orbit coupling, whose gap is 0.06 eV. They are averaged over the carriers in all of a band edge's valleys at 300 K, with one relaxation time. Below, k is in the reciprocal axes of the conventional cell. The figures in these notes are only a guide, and aren't given as values.", "These masses can depend strongly on the U, and with the same U two codes differed by a quarter in one of our tests. Real carriers in such a crystal may hop as small polarons, which are left out.", "The remaining notes are on the crystal's structure and ground state.", "r²SCAN binds monovalent Cu in oxides too weakly against divalent Cu and the metal, by about 0.1 eV for each Cu atom in our test against measurement. So it makes Cu₂O unstable against CuO and Cu, though the real one is stable.", "r²SCAN+U can choose the wrong magnetic order, or give one to a crystal that really has none."], "caution": "Some of these results are doubtful; see the notes after them.", "structure": {"cell": {"a": 5.949, "b": 6.109, "c": 8.759}, "sites": [["Cu", "4e", 0, 0.25, 0.6432], ["Ni", "4c", 0.25, 0.25, 0.25], ["Sn", "4a", 0, 0, 0], ["O", "8h", 0, 0.012, 0.2346], ["O", "8i", 0.2357, 0.25, 0.0125]], "relaxed_in": "r²SCAN+U (U = 2.4 eV on Ni)", "starting_structure": "a calculated one from the Alexandria database"}, "values": {"electron_mass_mₑ": null, "hole_mass_mₑ": null}, "ground_state": {"method": "r²SCAN+U", "program": "dft", "energy_above_hull_meV_per_atom": 102, "magnetic_order": "ferrimagnetic", "kind_of_order_is_decided_in_this_method": false}, "notes_on_the_results": {"notes": ["Electrons, whose edge lies at a point near k = (0, 0.5, 0): 0.59 mₑ along b, 2.15 along a and 4.68 along c, with a harmonic mean of 1.26. Their density-of-states mass, that of one band with both spins which would hold as many carriers as all their valleys do, is 1.45 mₑ. At the edge's own wavevector, the next band of its spin lies 0.30 eV higher. Among the states within 0.1 eV of the edge, that vertical distance falls to about 0.18 eV. The other spin's edge lies about 1.55 eV higher.", "Holes, whose edge lies at the zone-boundary point k = (0, 0.5, 0.5): 0.93 mₑ along a, 8.50 along b and 11.4 along c, with a harmonic mean of 2.35. Their density-of-states mass, that of one band with both spins which would hold as many carriers as all their valleys do, is 4.10 mₑ. At the edge's own wavevector, the next band of its spin lies 0.42 eV lower. Among the states within 0.1 eV of the edge, that vertical distance falls to zero. The other spin's edge lies about 0.59 eV lower.", "With a gap under 0.1 eV the masses are unsure, since a slight error in the levels could close it, or change a light mass greatly.", "The remaining notes are on the crystal's structure and ground state.", "The magnetic order is undecided, since the lowest states are too close to rank with confidence.", "The crystal has moments on Cu, which has no U, and in our tests on such compounds so narrow a gap in r²SCAN+U was typically a seventh of HSE06's."]}, "run_times": {"this_property": ["r²SCAN+U single point with band energies, 6 runs (14 atoms, 576 k-points, spin-polarised): from 17 s (bands at 64 k-points) to 53 s (bands at 320 k-points) on 16 vCPUs (AMD EPYC), summing to 3.3 min.", "BoltzTraP2, band interpolation and Boltzmann transport (14 atoms, 7 bands, 573 irreducible k-points): 9 s on 4 vCPUs (AMD EPYC).", "Together these used 53 vCPU-minutes."]}}